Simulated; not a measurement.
{"formula": "Pb2HfS4", "space_group": "Pbam", "property": "refractive index and optical absorption", "method": {"name": "r²SCAN with spin–orbit coupling, by independent particles, with the shift that would give HSE06's gap without the coupling, and without excitons, local fields or phonons", "program": "dft", "known_error": "In our tests it missed 15 measured gaps of compounds of Tl, Pb or Bi by 0.4 eV on average, mostly too low, and eight refractive indices were 4% too high."}, "notes": ["Each transition is smeared by 0.1 eV, which limits how well an onset is placed.", "The remaining notes are on the crystal's structure and ground state.", "Without spin–orbit coupling, the gap in r²SCAN+rVV10 of a compound of Pb, Bi or Po can be far wider than the real one, as it is in PbTe and Bi₂Te₃.", "With spin–orbit coupling a gap in r²SCAN+rVV10 is usually too narrow, so it needn't be nearer the real one than the gap without."], "caution": "Some of these results are doubtful; see the notes after them.", "structure": {"cell": {"a": 7.374, "b": 12.076, "c": 3.846}, "sites": [["Pb", "4g", 0.1096, 0.3278, 0], ["Hf", "2b", 0, 0, 0.5], ["S", "4g", 0.2205, 0.0487, 0], ["S", "4h", 0.1174, 0.8028, 0.5]], "relaxed_in": "r²SCAN+rVV10", "starting_structure": "a calculated one from the Alexandria database"}, "values": {"refractive_index_at_long_wavelengths": 3.15, "electronic_permittivity": 9.93, "refractive_index_at_589_nm": 3.78, "refractive_index_at_589_nm_by_polarisation": {"along a": 4.06, "along b": 3.49, "along c": 3.8}, "birefringence_at_long_wavelengths": 0.312, "birefringence_at_589_nm": 0.57, "abbe_number": null, "onset_of_direct_absorption_at_1_per_μm_eV": 1.73, "onset_above_band_gap_eV": 0.18, "onset_of_direct_absorption_at_10_per_μm_eV": 2.42, "direct_absorption_at_589_nm_per_μm": 6.1, "efficiency_of_an_ideal_solar_cell_0.5_μm_thick_by_direct_absorption_percent": 26.2}, "ground_state": {"method": "r²SCAN+rVV10", "program": "dft", "energy_above_hull_meV_per_atom": 28, "magnetic_order": "none"}, "notes_on_the_results": {"notes": ["Every transition is moved up by 0.31 eV, which without the coupling would make the least direct gap 1.86 eV, as in HSE06. The coupling narrows r²SCAN's least direct gap by 0.30 eV, to 1.24 eV, which the shift makes 1.55 eV. The band gap is taken as 1.55 eV too, since the change in r²SCAN's would leave the one in HSE06 at 1.57 eV, above that direct gap.", "Some polarisation reaches 1 per μm at 1.68 eV, and at 1.90 eV all of them do, a spread of 0.22 eV. By axis, it is first reached at 1.70 eV along a, 1.90 eV along b and 1.68 eV along c.", "Up to 9 eV, the mean ε₂, smoothed by 0.1 eV, has a peak of 16 at 4.0 eV.", "Light of 589 nm lies above the direct gap, so the index there is the real part of a complex one, which we haven't tested and which can change fast with the wavelength. The mean index rises by 0.4261 from 656 to 486 nm, for an Abbe number of 6.5, which doesn't count, since the crystal absorbs at or near those wavelengths.", "Sunlight (AM1.5G) offers 27.1 mA/cm² above the band gap of 1.55 eV, of which a film 500 nm thick on a mirror, with no reflection at its front, absorbs 22.7. With only the radiative loss of a perfect absorber with that gap, a film's efficiency would be 26.2%.", "Without the coupling, by the same functional and shift, absorption would reach 1 per μm at 1.96 eV, which is 0.16 eV above its band gap of 1.80 eV; the spread between polarisations would be 0.22 eV; at 589 nm the absorption would be 3.1 per μm and the index 3.52; a film's efficiency would be 21.8%."]}, "run_times": {"this_property": ["r²SCAN single point, 2 runs (14 atoms): 7 s (24 k-points) and 11 s (112 k-points) on 4 vCPUs (AMD EPYC).", "r²SCAN single point with band energies (14 atoms, 24 k-points, bands at 72 k-points): 16 s on 16 vCPUs (Intel Xeon).", "r²SCAN single point with band energies, 3 runs (14 atoms, 24 k-points): from 5 s (bands at 6 k-points) to 8 s (bands at 29 k-points) on 4 vCPUs (AMD EPYC), summing to 18 s.", "HSE06 single point with band energies (14 atoms, 48 k-points, bands at 4 k-points): 18 s on 16 vCPUs (AMD EPYC).", "r²SCAN+SOC single point with band energies (14 atoms, 24 k-points, with a search for the band edges over many further k-points): 9 s on 16 vCPUs (AMD EPYC).", "r²SCAN+SOC single point with independent-particle optics (14 atoms, 64 k-points, 1,728-point k-mesh for the optics, 302 bands): 7.0 min on 16 vCPUs (AMD EPYC).", "r²SCAN single point with independent-particle optics (14 atoms, 64 k-points, 1,728-point k-mesh for the optics, 151 bands): 36 s on 16 vCPUs (AMD EPYC).", "r²SCAN single point with independent-particle optics (14 atoms, 60 k-points, 30-point k-mesh for the optics, 151 bands, k·p interpolation between the k-points): 29 s on 4 vCPUs (AMD EPYC).", "Together these used 2.3 vCPU-hours."]}}